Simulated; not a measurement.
{"material": "amorphous SiO₂/largely crystalline HfO₂ with an oxide layer of 50% Ba and 50% Te", "family": "dipole layers between amorphous silica and largely crystalline hafnia", "design": {"dopant": "Te", "codopant": "Ba", "share": 50}, "added_cations_1e14_per_cm2": {"Ba": 3.63, "Te": 3.63}, "method": "Learned potentials made this structure. NEP89 quenched the two films, and PET-MAD relaxed them, and then, with every mass set to 25 u, melted the middle of the stack at 5000 K, held it at 3200 K for 4.5 ps, cooled it to 1400 K in 9 ps and then to 100 K, and relaxed it. r²SCAN at 500 eV (PAW, Γ point, dipole correction) then relaxed it for up to 12 steps, towards 0.12 eV/Å. Atoms tagged 0 stayed where the potentials put them, and those tagged 2 moved as one body. The undoped stacks' and crystalline oxides' values were calculated beforehand in the DFT code, with the same PAW files. A threshold shift is the vacuum step of a blank, which is the same stack with a layer of HfO₂, less this stack's.", "check_against_measurements": "This method missed its check: for six elements, differences between mean shifts were 0.32 V off, where 0.25 was allowed and predicting no change gives 0.44. That supports a large change's direction, and not its size. The other quantities are unchecked. No measured shift was compared for Ba. No measured shift was compared for Te.", "limits": "There is no silicon channel, gate metal or fixed charge, and the layer was put at the interface by hand. The potentials have no explicit long-range electrostatics. PET-MAD's energies favour large dipoles more than r²SCAN's do, so it probably exaggerates differences between layers. The slab's free faces can set its gap. The melt's height is fixed by an assumed volume for each oxide, which the added thickness mostly repeats.", "note": "This is one small glass. Its step scatters from glass to glass by 0.6 to 1.2 V, depending on the layer, so only the mean of many is a prediction. A state's shares are as the DFT code divides it among the atoms, and another division would give other shares.", "zero_of_the_shifts": "The blank only adds HfO₂ to HfO₂, which should shift nothing, yet its vacuum step lies 0.26 ± 0.05 V from that of the stack with no layer, for an unknown cause. So the zero of these shifts is unsure by about that much, and those from the blank were mostly more negative than the measured ones.", "threshold_shift_of_all_cells_V": {"mean": -1.042, "standard_error": 0.08, "cells": 127, "mean_from_the_stack_with_no_layer": -0.766}, "r2SCAN": {"vacuum_step_hafnia_less_silica_eV": -0.202, "slab_gap_eV": 3.712, "highest_filled_state_shares": {"O": 0.84, "Si": 0.01, "Hf": 0.01, "Ba": 0.02, "Te": 0.12}, "lowest_empty_state_shares": {"O": 0.45, "Si": 0.01, "Hf": 0.1, "Ba": 0.02, "Te": 0.42}, "threshold_shift_V": -0.763, "largest_force_left_eV_per_angstrom": 0.112, "dopants": {"Ba": {"effective_coordination_number": 6.24, "oxygen_bond_angstrom": 2.72, "share_of_its_oxygens_on_Si": 0.29, "share_of_its_oxygens_on_Hf": 0.57}, "Te": {"effective_coordination_number": 3.15, "oxygen_bond_angstrom": 1.897, "share_of_its_oxygens_on_Si": 0.36, "share_of_its_oxygens_on_Hf": 0.29}}, "Si_O_Si_bridges": 44, "oxygens_on_one_Si": 8, "O_O_bonds": 0}, "HSE06_on_that_structure": {"vacuum_step_hafnia_less_silica_eV": -0.234, "slab_gap_eV": 4.627}, "structure_from_the_learned_potentials": {"cell_angstrom": [10.5, 10.5, 30.0], "elements": "O Si Si Si O O O Si O O O O O O O Si O O Si Si O O Si O O Si O O Si O Si O Si O Si O O O Si O O O O O Si Si O O O Si O O O O Si O O Si O O O O O Si O Si O Si Si Si O O O O Hf O O O Hf Hf O Hf O Hf Hf O O Hf O O O O Hf O O O O Hf Hf O O O Hf O O Hf O O O O Hf O Hf Hf O O Hf Hf Hf O O O O O O O O O Hf O O Hf Hf Hf Hf O O O O Hf O O O O O O O O Ba Te O O O O Ba Te Te O Ba Te O Ba O O", "tags": "00010101100101010011101101110001011110000001000010010101011110101100010112121211111222221212111212222222112122211212121121221211112122121122211111111111111111111111", "positions_angstrom": [[7.743, 0.365, 5.613], [9.655, 6.299, 8.232], [7.18, 1.645, 6.488], [8.237, 6.512, 10.993], [1.966, 5.513, 5.815], [2.444, 3.401, 9.717], [10.245, 7.582, 7.447], [2.625, 9.72, 10.29], [2.722, 0.836, 10.533], [6.762, 8.245, 5.419], [7.498, 1.3, 8.066], [0.443, 8.933, 13.647], [8.402, 5.485, 7.581], [5.913, 9.556, 12.456], [0.429, 5.288, 8.154], [9.836, 10.134, 13.692], [3.124, 0.401, 6.84], [3.268, 7.054, 7.578], [1.723, 8.525, 12.746], [0.316, 2.373, 12.587], [6.883, 5.652, 10.772], [9.973, 4.476, 5.862], [5.321, 5.883, 11.139], [5.009, 7.099, 12.189], [5.882, 6.712, 7.406], [9.282, 4.769, 13.349], [7.733, 7.967, 11.417], [7.261, 10.192, 10.208], [1.796, 0.036, 7.71], [5.55, 1.588, 6.289], [4.544, 6.226, 8.164], [1.469, 9.17, 11.276], [3.195, 3.532, 8.256], [9.204, 6.661, 9.721], [9.564, 0.872, 16.521], [9.479, 2.383, 15.987], [0.229, 5.226, 14.034], [1.057, 1.199, 8.604], [6.973, 10.341, 8.615], [4.412, 6.795, 5.279], [4.245, 4.676, 7.782], [9.366, 8.758, 5.428], [4.045, 2.17, 8.365], [4.59, 6.318, 9.762], [7.913, 9.271, 6.008], [8.308, 4.665, 6.184], [7.144, 5.593, 5.38], [2.264, 9.379, 8.755], [1.558, 2.991, 13.414], [2.872, 6.86, 6.0], [5.365, 10.351, 8.257], [4.727, 4.547, 11.822], [7.734, 9.245, 7.657], [4.042, 9.058, 10.692], [6.051, 6.814, 5.794], [0.519, 2.254, 10.986], [7.751, 3.126, 6.158], [7.378, 9.499, 11.69], [8.525, 10.026, 12.707], [3.289, 8.97, 13.185], [1.769, 6.948, 12.602], [1.903, 3.441, 7.244], [9.078, 5.855, 12.178], [0.908, 4.65, 6.721], [9.498, 3.284, 12.737], [4.566, 8.665, 12.178], [0.64, 10.018, 6.738], [0.274, 8.526, 6.247], [4.538, 0.976, 7.407], [1.678, 1.952, 9.932], [1.712, 7.989, 5.61], [0.173, 0.903, 13.189], [2.983, 10.232, 17.62], [2.2, 5.801, 22.899], [10.061, 2.522, 20.632], [10.173, 2.306, 22.693], [8.506, 10.013, 19.904], [2.2, 9.302, 22.902], [4.563, 2.198, 20.496], [4.81, 5.838, 20.498], [2.935, 5.345, 14.715], [9.967, 5.772, 20.541], [0.94, 7.433, 21.052], [3.666, 9.3, 24.3], [6.33, 0.558, 23.198], [7.446, 2.309, 22.9], [4.918, 5.807, 22.716], [6.33, 7.555, 23.198], [8.797, 4.116, 21.099], [4.961, 0.554, 24.672], [8.788, 5.268, 18.875], [7.776, 4.058, 24.716], [10.109, 9.104, 20.628], [6.057, 4.087, 21.15], [8.516, 2.28, 19.369], [7.443, 9.307, 22.903], [5.639, 9.749, 18.652], [3.666, 2.3, 24.3], [8.923, 2.306, 24.28], [10.215, 7.556, 24.647], [7.775, 0.558, 24.715], [10.171, 5.805, 22.693], [3.665, 5.801, 24.298], [4.918, 9.306, 22.716], [0.975, 9.162, 19.12], [1.713, 0.681, 18.982], [2.518, 7.55, 24.716], [9.376, 10.334, 15.207], [2.518, 4.051, 24.716], [4.961, 7.552, 24.673], [1.086, 0.551, 23.181], [5.988, 2.433, 19.069], [2.031, 7.412, 18.998], [1.086, 4.051, 23.178], [0.88, 5.747, 19.003], [2.518, 0.55, 24.721], [7.356, 4.036, 19.618], [8.923, 5.805, 24.28], [2.225, 4.023, 19.184], [0.721, 2.555, 18.996], [10.216, 4.052, 24.648], [8.958, 7.478, 20.502], [10.214, 0.555, 24.648], [4.961, 4.054, 24.674], [5.966, 7.596, 21.057], [4.919, 2.308, 22.717], [6.067, 0.566, 20.986], [3.619, 7.81, 20.144], [4.816, 9.346, 20.656], [7.98, 6.535, 16.275], [2.201, 2.299, 22.902], [3.633, 5.747, 16.672], [1.085, 7.552, 23.178], [8.922, 9.305, 24.28], [7.262, 0.754, 19.046], [7.445, 5.806, 22.901], [8.132, 0.493, 17.275], [6.118, 5.561, 19.08], [7.776, 7.555, 24.715], [6.33, 4.056, 23.199], [10.171, 9.305, 22.693], [2.378, 4.159, 17.109], [0.58, 0.634, 20.875], [0.895, 4.073, 21.023], [6.772, 2.389, 12.311], [3.442, 0.327, 20.502], [0.466, 0.602, 17.291], [3.615, 4.034, 20.688], [7.472, 7.622, 18.462], [1.995, 5.08, 13.139], [8.116, 4.68, 14.427], [5.107, 0.901, 16.316], [5.61, 4.587, 15.925], [5.232, 7.085, 16.37], [6.951, 2.319, 14.982], [4.988, 2.546, 11.965], [6.517, 6.114, 15.208], [3.513, 5.709, 18.805], [2.663, 2.065, 15.642], [4.628, 9.73, 16.923], [2.442, 7.282, 17.046], [10.072, 4.789, 16.686], [3.184, 2.204, 18.93], [4.399, 2.397, 13.712]]}, "structure_after_r2SCAN": {"cell_angstrom": [10.5, 10.5, 30.0], "elements": "O Si Si Si O O O Si O O O O O O O Si O O Si Si O O Si O O Si O O Si O Si O Si O Si O O O Si O O O O O Si Si O O O Si O O O O Si O O Si O O O O O Si O Si O Si Si Si O O O O Hf O O O Hf Hf O Hf O Hf Hf O O Hf O O O O Hf O O O O Hf Hf O O O Hf O O Hf O O O O Hf O Hf Hf O O Hf Hf Hf O O O O O O O O O Hf O O Hf Hf Hf Hf O O O O Hf O O O O O O O O Ba Te O O O O Ba Te Te O Ba Te O Ba O O", "tags": "00010101100101010011101101110001011110000001000010010101011110101100010112121211111222221212111212222222112122211212121121221211112122121122211111111111111111111111", "positions_angstrom": [[7.743, 0.365, 5.613], [9.655, 6.299, 8.232], [7.18, 1.645, 6.488], [8.256, 6.525, 11.0], [1.966, 5.513, 5.815], [2.436, 3.396, 9.708], [10.245, 7.582, 7.447], [2.646, 9.716, 10.291], [2.713, 0.833, 10.523], [6.762, 8.245, 5.419], [7.498, 1.3, 8.066], [0.475, 8.957, 13.655], [8.402, 5.485, 7.581], [5.977, 9.596, 12.447], [0.429, 5.288, 8.154], [9.874, 10.162, 13.691], [3.124, 0.401, 6.84], [3.268, 7.054, 7.578], [1.78, 8.556, 12.787], [0.355, 2.357, 12.599], [6.864, 5.753, 10.723], [9.973, 4.476, 5.862], [5.311, 5.943, 11.141], [5.024, 7.169, 12.175], [5.882, 6.712, 7.406], [9.268, 4.714, 13.334], [7.854, 7.983, 11.52], [7.285, 10.149, 10.188], [1.796, 0.036, 7.71], [5.55, 1.588, 6.289], [4.544, 6.226, 8.164], [1.521, 9.113, 11.278], [3.195, 3.532, 8.256], [9.201, 6.694, 9.706], [9.503, 0.824, 16.536], [9.409, 2.347, 16.039], [0.21, 5.214, 14.009], [1.057, 1.199, 8.604], [6.973, 10.341, 8.615], [4.412, 6.795, 5.279], [4.245, 4.676, 7.782], [9.366, 8.758, 5.428], [4.045, 2.17, 8.365], [4.56, 6.342, 9.756], [7.913, 9.271, 6.008], [8.308, 4.665, 6.184], [7.144, 5.593, 5.38], [2.264, 9.379, 8.755], [1.603, 3.021, 13.374], [2.872, 6.86, 6.0], [5.365, 10.351, 8.257], [4.753, 4.603, 11.835], [7.734, 9.245, 7.657], [4.098, 9.121, 10.675], [6.051, 6.814, 5.794], [0.515, 2.232, 10.991], [7.751, 3.126, 6.158], [7.445, 9.517, 11.696], [8.596, 10.133, 12.653], [3.341, 9.077, 13.171], [1.884, 6.983, 12.772], [1.903, 3.441, 7.244], [9.094, 5.741, 12.103], [0.908, 4.65, 6.721], [9.512, 3.213, 12.777], [4.611, 8.739, 12.17], [0.64, 10.018, 6.738], [0.274, 8.526, 6.247], [4.538, 0.976, 7.407], [1.671, 1.947, 9.936], [1.712, 7.989, 5.61], [0.29, 0.904, 13.249], [2.95, 10.227, 17.564], [2.144, 5.694, 22.912], [10.01, 2.416, 20.649], [10.117, 2.199, 22.706], [8.464, 9.898, 19.89], [2.145, 9.195, 22.915], [4.519, 2.104, 20.515], [4.758, 5.743, 20.52], [2.89, 5.236, 14.739], [9.905, 5.662, 20.553], [0.897, 7.33, 21.05], [3.611, 9.193, 24.313], [6.275, 0.45, 23.211], [7.39, 2.202, 22.913], [4.862, 5.7, 22.728], [6.275, 7.448, 23.211], [8.739, 4.01, 21.116], [4.906, 0.447, 24.685], [8.729, 5.153, 18.889], [7.721, 3.95, 24.729], [10.065, 9.011, 20.636], [6.001, 3.961, 21.163], [8.452, 2.152, 19.419], [7.388, 9.2, 22.916], [5.57, 9.662, 18.625], [3.61, 2.193, 24.313], [8.867, 2.199, 24.293], [10.16, 7.449, 24.66], [7.719, 0.452, 24.728], [10.116, 5.698, 22.706], [3.609, 5.694, 24.31], [4.862, 9.199, 22.73], [0.948, 9.075, 19.131], [1.654, 0.594, 18.972], [2.462, 7.443, 24.729], [9.331, 10.34, 15.175], [2.463, 3.944, 24.728], [4.906, 7.445, 24.686], [1.031, 0.444, 23.194], [5.929, 2.32, 19.076], [1.967, 7.307, 19.047], [1.03, 3.944, 23.191], [0.814, 5.643, 19.014], [2.462, 0.443, 24.734], [7.299, 3.914, 19.637], [8.867, 5.698, 24.293], [2.165, 3.921, 19.219], [0.656, 2.459, 19.004], [10.161, 3.945, 24.662], [8.924, 7.379, 20.504], [10.158, 0.448, 24.661], [4.906, 3.947, 24.687], [5.92, 7.488, 21.066], [4.863, 2.2, 22.73], [6.027, 0.458, 20.99], [3.577, 7.715, 20.162], [4.77, 9.249, 20.672], [7.89, 6.408, 16.302], [2.145, 2.192, 22.915], [3.544, 5.672, 16.718], [1.03, 7.445, 23.191], [8.866, 9.198, 24.293], [7.212, 0.641, 19.05], [7.389, 5.699, 22.914], [8.074, 0.411, 17.268], [6.042, 5.431, 19.099], [7.72, 7.448, 24.728], [6.275, 3.949, 23.212], [10.116, 9.198, 22.706], [2.325, 4.064, 17.132], [0.529, 0.534, 20.882], [0.842, 3.97, 21.034], [6.793, 2.479, 12.214], [3.4, 0.215, 20.503], [0.393, 0.508, 17.295], [3.563, 3.938, 20.709], [7.388, 7.495, 18.506], [1.977, 5.077, 13.148], [8.091, 4.638, 14.388], [5.095, 0.784, 16.225], [5.582, 4.45, 15.918], [5.174, 6.947, 16.399], [6.957, 2.237, 14.914], [5.013, 2.603, 11.897], [6.441, 5.999, 15.23], [3.437, 5.622, 18.839], [2.716, 2.044, 15.623], [4.575, 9.66, 16.899], [2.358, 7.187, 17.076], [10.03, 4.754, 16.697], [3.127, 2.116, 18.965], [4.432, 2.374, 13.623]]}, "run_times": ["melt and quench of 2 cells with the learned potential PET-MAD, 64 runs (164 atoms): 2,436 to 5,922 s each on 4 vCPUs (AMD EPYC, Intel Xeon).", "r²SCAN relaxation, 127 runs (164 atoms): 134 to 1,048 s each on 16 vCPUs (AMD EPYC, Intel Xeon).", "HSE06 single point, 4 runs (164 atoms): 400 to 877 s each on 16 vCPUs (AMD EPYC, Intel Xeon)."]}